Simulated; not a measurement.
{"formula": "La2ZnTe", "space_group": "Cmcm", "property": "orbital make-up of the electronic states", "method": {"name": "r²SCAN+rVV10, with Löwdin's projections of the states", "program": "our DFT code", "known_error": "In our tests on 61 crystals, our DFT code and VASP agreed within 0.05 eV on a centre and 1 point on a share nine times in ten, but another choice of orbitals often changes a share by 10 to 60% of itself, and typically moves a centre by 0.1 eV, or by 0.3 for an early metal's d and 0.7 for a metal's p."}, "notes": ["Our DFT code projects the states on free atoms' orbitals, made orthogonal by Löwdin's method, and our own script averages over energy, so counts and shares are approximate.", "A shell's centre is the mean energy of the middle 80% of its filled states, over all its element's atoms, and its marks are the means around their 10% and 90% points. Its count includes its share of the bonds, so a formally empty shell has one too.", "In our tests against measurement (in arXiv:1505.05245 and arXiv:2007.11150), r²SCAN put the d states of Zn and Cd 1.6 to 3.2 eV too high.", "Energies are from the Fermi level, and states are counted down to −12 eV, or −17 for La 5d, Zn 3d, Te 5s and Te 5p. A shell may have gaps between its marks, so its centre is a mean and needn't be a level. Weight in a distant band can pull a mark far out, and the centre too.", "Densities of states are of both spins, and are converged to about 5%, except beside narrow peaks and in dips. Those at the Fermi level are averaged over about 0.1 eV, so beside a steep edge they take in its tail.", "The rest of the states lies in shells that aren't named, such as most elements' outer s, or in no orbital, as between the atoms. Most metals' empty p shells aren't projected on, so their neighbours' counts and shares take in part of that weight.", "The d shell of La is wide enough to take in part of the neighbours' states, so its weight in the filled states and at the Fermi level can be too high.", "The f shell of La is empty in the free atom, so its count is mixed in from other states, and its weight in the filled states and at the Fermi level depends much on the projection.", "These states are calculated without spin–orbit coupling, which would split Te 5p.", "The remaining notes are on the crystal's structure and ground state.", "r²SCAN+rVV10 can give a metal moments that are too large, or that the real one lacks, and can choose the wrong order."], "structure": {"cell": {"a": 4.43, "b": 24.702, "c": 4.552}, "sites": [["La", "4c", 0, 0.0619, 0.25], ["La", "4c", 0, 0.3259, 0.25], ["Zn", "4c", 0, 0.4641, 0.25], ["Te", "4c", 0, 0.1935, 0.25]], "relaxed_in": "r²SCAN+rVV10", "starting_structure": "a calculated one from the Alexandria database"}, "values": {"filled_shells": {"La 5d": {"electrons_per_atom": 2.3, "centre_eV": -1.92, "lower_mark_eV": -5.8, "upper_mark_eV": -0.2}, "La 4f": {"electrons_per_atom": 0.1, "centre_eV": -1.66, "lower_mark_eV": -4.3, "upper_mark_eV": -0.1}, "Zn 3d": {"electrons_per_atom": 9.9, "centre_eV": -6.98, "lower_mark_eV": -7.1, "upper_mark_eV": -6.8}, "Te 5s": {"electrons_per_atom": 1.6, "centre_eV": -11.97, "lower_mark_eV": -12.2, "upper_mark_eV": -11.8}, "Te 5p": {"electrons_per_atom": 4.4, "centre_eV": -3.72, "lower_mark_eV": -4.7, "upper_mark_eV": -2.8}}, "states_at_the_fermi_level_per_eV_per_atom": 0.65, "mean_states_per_eV_per_atom_in_ranges_from_the_fermi_level": {"−1.5 to 0 eV": 0.64, "−0.3 to 0 eV": 0.87, "0 to 0.3 eV": 0.77, "0 to 1.5 eV": 1.2}, "shares_at_the_fermi_level_percent": {"La 5d": 65, "La 4f": 8, "Te 5p": 3, "the rest": 23}, "states_at_the_fermi_level_per_eV_per_atom_of_its_element": {"La 5d": 0.85, "La 4f": 0.11, "Zn 3d": 0.009, "Te 5s": 0.008, "Te 5p": 0.078}}, "ground_state": {"method": "r²SCAN+rVV10", "program": "our DFT code", "energy_above_hull_meV_per_atom": 68, "magnetic_order": "antiferromagnetic"}, "notes_on_the_results": {"notes": ["Within 1.5 eV of the Fermi level the density of states, per eV and atom and averaged over about 0.1 eV, is highest (4.57) at the upper end of that range. Within 1.5 eV of the Fermi level it is lowest (0.15) at the lower end of that range."]}, "run_times": {"this_property": ["Our DFT code, r²SCAN+rVV10 single point with density of states (16 atoms, 192 k-points, 675-point k-mesh for the density of states, spin-polarised): 2.2 min on 16 vCPUs (AMD EPYC)."]}}